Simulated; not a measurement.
{"series": "Rh(acac)(cod)* + O* → Rh(acac)* + cyclo[CH(O)CH2CH2CHCHCH2CH2CH]* (acac is acetylacetonate, C5H7O2) (cod is 1,5-cyclooctadiene, C8H12), on the clean faces of conductors", "what_changes": "the face", "about": "These values are gathered from the members' own records, and the series may have further members that aren't given here. A pair of members is compared in the methods that have both. The methods disagree on it if two put it in opposite orders, each by more than any stated margin, and it's otherwise too close to tell if one is within that margin. Signs are counted likewise. A percentage is null where the mean size is within the margin. Agreement between methods doesn't show that they're right.", "quantities": [{"quantity": "the reaction's energy, in eV", "methods_and_checks": ["Plane-wave PAW DFT. rev-vdW-DF2 made the structures and vibrations, from starts that learned potentials proposed, and r²SCAN+rVV10, optB88-vdW and RPBE are single points on those structures. optB88-vdW is close kin to rev-vdW-DF2, so their agreement shows little, and RPBE has no dispersion, so it binds large fragments too weakly. A star marks what is adsorbed. Each fragment is alone in its cell on a clean face, where a film that grows is crowded and rough. Energies are electronic, with no zero-point energy unless they say so. Against 9 binding energies of H, O and small molecules on Ru, Rh and Ir, derived from measurements, the mean absolute error was 0.33 eV (29% of the mean size) in rev-vdW-DF2, 0.49 (43%) in r²SCAN+rVV10, 0.33 (29%) in optB88-vdW and 0.29 (25%) in RPBE. In rev-vdW-DF2, all of them were too strong. RPBE's error is mostly that of NH₃ and two alkanes, which it binds too weakly or not at all. In rev-vdW-DF2, 7 differences between them of over 0.2 eV (0.61 on average) were 25% off, and 100% had the right sign. So rev-vdW-DF2 missed our pass mark (0.2 eV and 25%, with differences under 50% off and 85% right in sign). Trends between faces are barely tested. No measured case had a halogen, a precursor or a large ligand, or was on Mo or a compound. In all 26 whole reactions that were checked against tabulated enthalpies (of metal halides, carbonyls and RuO₄), all four methods put the way from the gaseous precursor to the film too far uphill, by a mean 1.6 to 1.9 eV a molecule (47% to 57% of the mean size). Their spread doesn't show this error, and how it's shared among the steps is unknown."], "members": [{"member": "Rh(100)", "rev-vdW-DF2": 0.34, "r²SCAN+rVV10": 0.24, "optB88-vdW": 0.45, "RPBE": 0.65}, {"member": "Rh(111)", "note": "Rh(acac)(cod)* is taken as it lands from the gas, with no full bond from its Rh to the slab. A form with one may be much lower, and may be the one in which it lands on another face.", "rev-vdW-DF2": 1.38, "r²SCAN+rVV10": 1.48, "optB88-vdW": 1.36, "RPBE": 1.33}, {"member": "Rh(211)", "rev-vdW-DF2": 0.16, "r²SCAN+rVV10": 0.19, "optB88-vdW": 0.2, "RPBE": 0.0}], "agreement": {"margin": 0.05, "all methods but RPBE": {"on_each_member's_sign": {"agree": 3, "disagree": 0}, "on_each_pair's_order": {"agree": 2, "disagree": 0, "too_close_to_tell": 1}}, "all methods": {"on_each_member's_sign": {"agree": 2, "disagree": 0, "too_close_to_tell": 1}, "on_each_pair's_order": {"agree": 2, "disagree": 0, "too_close_to_tell": 1}}, "r²SCAN+rVV10 against rev-vdW-DF2": {"on_each_member's_sign": {"agree": 3, "disagree": 0}, "on_each_pair's_order": {"agree": 2, "disagree": 0, "too_close_to_tell": 1}, "mean_difference": 0.01, "mean_absolute_difference_as_percent_of_the_mean_size": 12.2, "mean_absolute_difference_in_changes_between_members_as_percent_of_their_mean_size": 16.4}, "optB88-vdW against rev-vdW-DF2": {"on_each_member's_sign": {"agree": 3, "disagree": 0}, "on_each_pair's_order": {"agree": 3, "disagree": 0}, "mean_difference": 0.0433, "mean_absolute_difference_as_percent_of_the_mean_size": 9.0, "mean_absolute_difference_in_changes_between_members_as_percent_of_their_mean_size": 10.7}, "RPBE against rev-vdW-DF2": {"on_each_member's_sign": {"agree": 2, "disagree": 0, "too_close_to_tell": 1}, "on_each_pair's_order": {"agree": 3, "disagree": 0}, "mean_difference": 0.0333, "mean_absolute_difference_as_percent_of_the_mean_size": 27.7, "mean_absolute_difference_in_changes_between_members_as_percent_of_their_mean_size": 38.5}}}, {"quantity": "the barrier, as the rise from the reactants to the highest of them, the top and the products, in eV", "methods_and_checks": ["Plane-wave PAW DFT. rev-vdW-DF2 made the structures and vibrations, from starts that learned potentials proposed, and r²SCAN+rVV10, optB88-vdW and RPBE are single points on those structures. optB88-vdW is close kin to rev-vdW-DF2, so their agreement shows little, and RPBE has no dispersion, so it binds large fragments too weakly. A star marks what is adsorbed. Each fragment is alone in its cell on a clean face, where a film that grows is crowded and rough. Energies are electronic, with no zero-point energy unless they say so. Against 15 barriers of small molecules on Ru, Rh, Ir and NiAl, derived from measurements (three are those of functionals that match molecular beams, one of them RPBE), the mean absolute error was 0.41 eV (46% of the mean size) in rev-vdW-DF2, 0.50 (55%) in r²SCAN+rVV10, 0.35 (39%) in optB88-vdW and 0.16 (18%) in RPBE. On average rev-vdW-DF2 put the 7 from the gas 0.56 eV (77%) too low, the 5 splittings on the surface 0.29 eV (31%) too low and the 3 recombinations 0.28 eV (22%) too high. In rev-vdW-DF2, 29 differences between them of over 0.2 eV (0.87 on average) were 58% off, and 86% had the right sign. So rev-vdW-DF2 missed our pass mark (0.2 eV and 25%, with differences under 50% off and 85% right in sign). RPBE met it. Trends between faces are barely tested. No measured case had a halogen, a precursor or a large ligand, or was on Mo or a silicide. In all 26 whole reactions that were checked against tabulated enthalpies (of metal halides, carbonyls and RuO₄), all four methods put the way from the gaseous precursor to the film too far uphill, by a mean 1.6 to 1.9 eV a molecule (47% to 57% of the mean size). Their spread doesn't show this error, and how it's shared among the steps is unknown."], "members": [{"member": "Rh(100)", "note": "On the lowest proposed path DFT couldn't converge this step's saddle, so the barrier is only an estimate, which may be too high or too low. ", "rev-vdW-DF2": 2.26, "r²SCAN+rVV10": 2.38, "optB88-vdW": 2.17, "RPBE": 2.39}, {"member": "Rh(111)", "note": "On the lowest proposed path DFT couldn't converge this step's saddle, so the barrier is only an estimate, which may be too high or too low. Rh(acac)(cod)* is taken as it lands from the gas, with no full bond from its Rh to the slab. A form with one may be much lower, and may be the one in which it lands on another face. ", "rev-vdW-DF2": 2.48, "r²SCAN+rVV10": 2.74, "optB88-vdW": 2.53, "RPBE": 2.66}, {"member": "Rh(211)", "note": "On the lowest proposed path DFT couldn't converge this step's saddle, so the barrier is only an estimate, which may be too high or too low. ", "rev-vdW-DF2": 1.97, "r²SCAN+rVV10": 2.12, "optB88-vdW": 1.85, "RPBE": 2.02}], "agreement": {"margin": 0.05, "all methods but RPBE": {"on_each_member's_sign": {"agree": 3, "disagree": 0}, "on_each_pair's_order": {"agree": 3, "disagree": 0}}, "all methods": {"on_each_member's_sign": {"agree": 3, "disagree": 0}, "on_each_pair's_order": {"agree": 3, "disagree": 0}}, "r²SCAN+rVV10 against rev-vdW-DF2": {"on_each_member's_sign": {"agree": 3, "disagree": 0}, "on_each_pair's_order": {"agree": 3, "disagree": 0}, "mean_difference": 0.177, "mean_absolute_difference_as_percent_of_the_mean_size": 7.9, "mean_absolute_difference_in_changes_between_members_as_percent_of_their_mean_size": 27.5}, "optB88-vdW against rev-vdW-DF2": {"on_each_member's_sign": {"agree": 3, "disagree": 0}, "on_each_pair's_order": {"agree": 3, "disagree": 0}, "mean_difference": -0.0533, "mean_absolute_difference_as_percent_of_the_mean_size": 3.9, "mean_absolute_difference_in_changes_between_members_as_percent_of_their_mean_size": 33.3}, "RPBE against rev-vdW-DF2": {"on_each_member's_sign": {"agree": 3, "disagree": 0}, "on_each_pair's_order": {"agree": 3, "disagree": 0}, "mean_difference": 0.12, "mean_absolute_difference_as_percent_of_the_mean_size": 5.4, "mean_absolute_difference_in_changes_between_members_as_percent_of_their_mean_size": 25.5}}}]}